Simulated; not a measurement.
{"formula": "CaGa2TeO6", "space_group": "C2/c", "property": "Seebeck coefficient against doping and temperature", "of": {"carriers": "electrons"}, "method": {"name": "Boltzmann equation at a constant relaxation time, on HSE06's bands with spin–orbit coupling, as our own script fitted them to its levels and r²SCAN's", "program": "The DFT code and BoltzTraP2 26.3.1", "known_error": "In our only tests with gaps over 1 eV in r²SCAN, on three oxides and TiCoSb, whose gaps reach 2.2 eV, it fell short of all 14 measured coefficients, typically by a third."}, "notes": ["BoltzTraP2 interpolated the bands from 220 k-points that symmetry leaves distinct, and misses further points near the edges by about 1 meV.", "Each mass is that of one parabolic band with as many electrons and the same conductivity or Seebeck coefficient.", "The values without an axis are for grains of all orientations side by side. In so low a symmetry the axes are the conductivity's principal ones, which are found anew at each doping and temperature.", "While one sign of carrier conducts, the coefficient depends on how the relaxation time changes with energy, and not on its length. The second set of values has scattering in proportion to the density of states, which in doped crystals missed measurements by more, nearly always falling short, and sometimes had the wrong sign.", "The highest power factor is sought among the dopings of 10¹⁷ to 10²¹ per cm³ that give the coefficient the carriers' own sign, and leave the Fermi level within 0.5 eV of the gap.", "Doping only moves the Fermi level in the static crystal's bands, which is crude at 10²¹ per cm³. Phonon drag and polarons are left out, and whether the crystal can be so doped or so heated isn't calculated.", "The remaining notes are on the crystal's structure and ground state.", "The gap in r²SCAN is typically 20 to 30% too narrow, by our tests."], "values": {"net_doping_per_cm3": [1e+18, 1e+19, 1e+20, 1e+21], "seebeck_coefficient_microvolt_per_K": {"300 K": [-629, -431, -238, -66], "600 K": [-698, -500, -302, -110], "900 K": [-730, -531, -333, -134]}, "seebeck_coefficient_with_scattering_by_density_of_states_microvolt_per_K": {"300 K": [-575, -378, -194, -60], "600 K": [-670, -472, -277, -96], "900 K": [-710, -512, -314, -121]}, "seebeck_coefficient_by_axis_microvolt_per_K": {"best conducting": {"300 K": [-622, -424, -232, -61], "600 K": [-690, -492, -294, -100], "900 K": [-719, -521, -322, -122]}, "second": {"300 K": [-652, -454, -259, -76], "600 K": [-718, -519, -321, -125], "900 K": [-749, -550, -352, -152]}, "third": {"300 K": [-646, -449, -256, -77], "600 K": [-721, -522, -325, -132], "900 K": [-756, -558, -360, -162]}}, "conductivity_over_relaxation_time_1e18_per_ohm_m_s": {"300 K": [0.017, 0.17, 1.7, 15], "600 K": [0.016, 0.16, 1.5, 14], "900 K": [0.014, 0.14, 1.4, 12]}, "conductivity_over_relaxation_time_by_axis_1e18_per_ohm_m_s": {"best conducting": {"300 K": [0.039, 0.39, 3.8, 32], "600 K": [0.033, 0.33, 3.3, 28], "900 K": [0.029, 0.29, 2.8, 24]}, "second": {"300 K": [0.007, 0.071, 0.72, 7.9], "600 K": [0.0075, 0.075, 0.76, 7.6], "900 K": [0.0073, 0.073, 0.73, 7.2]}, "third": {"300 K": [0.0056, 0.056, 0.57, 6.1], "600 K": [0.0059, 0.059, 0.59, 6.0], "900 K": [0.0059, 0.059, 0.59, 5.9]}}, "fermi_level_above_the_conduction_band_bottom_eV": {"300 K": [-0.12, -0.06, 0.0, 0.12], "600 K": [-0.3, -0.18, -0.06, 0.11], "900 K": [-0.5, -0.32, -0.14, 0.08]}, "conductivity_mass_in_electron_masses": {"300 K": [1.6, 1.6, 1.7, 1.9], "600 K": [1.8, 1.8, 1.8, 2.0], "900 K": [2.0, 2.0, 2.0, 2.3]}, "seebeck_mass_in_electron_masses": {"300 K": [2.9, 2.9, 2.9, 2.2], "600 K": [2.4, 2.4, 2.4, 2.0], "900 K": [2.1, 2.1, 2.0, 1.7]}, "highest_power_factor_over_relaxation_time_1e10_W_per_m_K2_s": {"300 K": 12, "600 K": 20, "900 K": 25}, "doping_at_that_power_factor_per_cm3": {"300 K": 3e+20, "600 K": 4e+20, "900 K": 6e+20}, "seebeck_coefficient_at_that_power_factor_microvolt_per_K": {"300 K": -157, "600 K": -176, "900 K": -184}, "gap_of_these_bands_eV": 4.33}, "structure": {"cell": {"a": 10.372, "b": 9.229, "c": 5.845, "beta": 105.66}, "sites": [["Ca", "4e", 0, 0.0985, 0.25], ["Ga", "8f", 0.208, 0.4092, 0.2448], ["Te", "4e", 0, 0.7189, 0.25], ["O", "8f", 0.1032, 0.1244, 0.6601], ["O", "8f", 0.1189, 0.2503, 0.09], ["O", "8f", 0.1766, 0.4393, 0.5343]], "relaxed_in": "r²SCAN", "starting_structure": "a calculated one from the Alexandria database"}, "ground_state": {"method": "r²SCAN", "program": "dft", "energy_above_hull_meV_per_atom": 84, "magnetic_order": "none"}, "notes_on_the_results": {"notes": ["The bands are r²SCAN's, corrected by a fit to HSE06's own levels at 36 k-points. Near the edges the fit misses a point that is left out of it by about 2 meV, on average.", "The bands have a gap of 4.33 eV, against a gap of 3.46 eV in r²SCAN with spin–orbit coupling.", "Within 0.3 eV of their bottom, the conduction bands have minima at the zone-boundary point k = (1, 0, 0) (one valley). Here k is in the reciprocal axes of the conventional cell. Valleys with a barrier of under 15 meV between them count as one."]}, "run_times": {"this_property": ["r²SCAN+SOC single point with band energies, 6 runs (20 atoms, 40 k-points): from 18 s (bands at 6 k-points) to 90 s (bands at 89 k-points) on 16 vCPUs (Intel Xeon), summing to 4.6 min.", "Gaussian-process model of a hybrid's correction to the bands, 3 runs: 1 s each on 4 vCPUs (AMD EPYC), summing to 3 s.", "HSE06+SOC single point with band energies, 2 runs (20 atoms, 12 k-points, light settings): 3.4 min (bands at 12 k-points) and 4.0 min (bands at 18 k-points) on 16 vCPUs (Intel Xeon).", "BoltzTraP2, band interpolation and Boltzmann transport (20 atoms, 10 bands, 220 irreducible k-points): 4 s on 4 vCPUs (AMD EPYC).", "BoltzTraP2, band interpolation and search for valleys (20 atoms, 10 bands, 220 irreducible k-points): 3 s on 4 vCPUs (AMD EPYC).", "Together these used 3.2 vCPU-hours."]}}